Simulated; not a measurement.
{"formula": "Y2CoIr3Si4", "space_group": "P-4m2", "property": "Bader charges", "method": {"name": "r²SCAN, with Bader's analysis of the density", "program": "our DFT code", "known_error": "In our tests on over 100 crystals, our DFT code's and VASP's mean charges of an element differed by 0.01 e in the median, and by about 0.3 e at most, in perchlorates, where our DFT code's match a calculation with all the electrons."}, "notes": ["Sites are numbered by element in the order of the structure's list, and are given only where an element's atoms differ by 0.05 e or more.", "A Bader charge is not an oxidation state: in a salt it's usually smaller, and in an alloy it also counts how the atoms share the space.", "Our own script averages the atoms' charges, and gives any maximum of the density on a bond between two like atoms of a non-metal or metalloid to those atoms.", "Electrons between the atoms, as in an electride, count as an atom's unless the density has a maximum there.", "The values leave out spin–orbit coupling.", "The remaining notes are on the crystal's structure and ground state.", "r²SCAN puts the magnetic metals Cr, Fe and Co too low in energy beside many of their compounds, so one that has been made can seem unstable, most of all where that element is among its competing phases."], "structure": {"cell": {"a": 4.051, "c": 9.853}, "sites": [["Y", "2g", 0, 0.5, 0.249], ["Co", "1a", 0, 0, 0], ["Ir", "1b", 0.5, 0.5, 0], ["Ir", "2g", 0, 0.5, 0.6316], ["Si", "1c", 0.5, 0.5, 0.5], ["Si", "1d", 0, 0, 0.5], ["Si", "2g", 0, 0.5, 0.8739]], "relaxed_in": "r²SCAN", "starting_structure": "a calculated one from the Alexandria database"}, "values": {"mean_charges_e": {"Y": 1.81, "Co": -0.3, "Ir": -2.4, "Si": 0.97}, "charges_of_unlike_sites_e": {"Ir1": -2.04, "Ir2": -2.58, "Si1": 1.2, "Si2": 1.22, "Si3": 0.73}, "mean_basin_volumes_Å3": {"Y": 14.2, "Co": 13.8, "Ir": 25.0, "Si": 11.1}}, "ground_state": {"method": "r²SCAN", "program": "our DFT code", "energy_above_hull_meV_per_atom": 59, "magnetic_order": "none"}, "run_times": {"this_property": ["Our DFT code, r²SCAN single point with Bader charges (10 atoms, 576 k-points): 93 s on 4 vCPUs (AMD EPYC)."]}}